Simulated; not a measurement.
{"formula": "Au5Zn", "space_group": "C2/m", "property": "Bader charges", "method": {"name": "r²SCAN, with Bader's analysis of the density", "program": "our DFT code", "known_error": "In our tests on over 100 crystals, our DFT code's and VASP's mean charges of an element differed by 0.01 e in the median, and by about 0.3 e at most, in perchlorates, where our DFT code's match a calculation with all the electrons."}, "notes": ["Sites are numbered by element in the order of the structure's list, and are given only where an element's atoms differ by 0.05 e or more.", "A Bader charge is not an oxidation state: in a salt it's usually smaller, and in an alloy it also counts how the atoms share the space.", "Our own script averages the atoms' charges, and gives any maximum of the density on a bond between two like atoms of a non-metal or metalloid to those atoms.", "Electrons between the atoms, as in an electride, count as an atom's unless the density has a maximum there.", "The values leave out spin–orbit coupling."], "caution": "The crystal's structure or ground state is in some doubt; see the notes after the results.", "structure": {"cell": {"a": 4.974, "b": 8.83, "c": 4.935, "beta": 109.66}, "sites": [["Au", "2a", 0, 0, 0], ["Au", "4g", 0, 0.3387, 0], ["Au", "4h", 0, 0.1661, 0.5], ["Zn", "2d", 0, 0.5, 0.5]], "relaxed_in": "r²SCAN", "starting_structure": "a calculated one from the Alexandria database"}, "values": {"mean_charges_e": {"Au": -0.14, "Zn": 0.7}, "charges_of_unlike_sites_e": {"Au1": -0.12, "Au2": -0.12, "Au3": -0.18}, "mean_basin_volumes_Å3": {"Au": 18.1, "Zn": 11.7}}, "ground_state": {"method": "r²SCAN", "program": "our DFT code", "energy_above_hull_meV_per_atom": 24, "magnetic_order": "none"}, "notes_on_the_results": {"notes": ["The remaining notes are on the crystal's structure and ground state.", "Another structure of this formula, one from Alexandria in space group Cmmm, lies 14 meV per atom below the crystal."]}, "run_times": {"this_property": ["Our DFT code, r²SCAN single point with Bader charges (6 atoms, 10×10×10 k-mesh): 34 s on 4 vCPUs (AMD EPYC)."]}}